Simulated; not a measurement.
{"formula": "ScPd6Au", "space_group": "P4/mmm", "property": "plasma frequency and Fermi velocity", "method": {"name": "r²SCAN", "program": "The DFT code and BoltzTraP2 26.3.1", "known_error": "In our tests on 28 metals, its plasma frequencies missed the measured ones by 13% in the median and were mostly too high, most of all in the magnets Fe and FeSn, at 1.7 and 2.6 times the measured."}, "notes": ["BoltzTraP2 interpolated the bands from 2574 irreducible k-points. The sums over the Fermi surface are at 300 K, without spin–orbit coupling. The plasma frequency is Drude's, unscreened. All electrons are taken to have one mean free path λ, which isn't calculated. Correlations that make electrons heavier are left out."], "values": {"plasma_frequency_eV": 4.72, "rms_fermi_velocity_1e5_m_per_s": 3.94, "resistivity_times_mean_free_path_1e-16_ohm_m2": 10.7, "lowest_plasma_frequency_eV": 4.35, "highest_plasma_frequency_eV": 4.89, "resistivity_times_mean_free_path_along_best_axis_1e-16_ohm_m2": 10.2, "resistivity_times_mean_free_path_along_worst_axis_1e-16_ohm_m2": 11.9}, "structure": {"cell": {"a": 5.554, "c": 4.052}, "sites": [["Sc", "1a", 0, 0, 0], ["Pd", "2f", 0, 0.5, 0], ["Pd", "4k", 0.2487, 0.2487, 0.5], ["Au", "1c", 0.5, 0.5, 0]], "relaxed_in": "r²SCAN", "starting_structure": "a calculated one from the Alexandria database"}, "ground_state": {"method": "r²SCAN", "program": "dft", "energy_above_hull_meV_per_atom": 18, "magnetic_order": "none"}, "notes_on_the_results": {"notes": ["The plasma frequency is 4.89 eV in the ab plane and 4.35 along c, with a root mean square of 4.72. On their own k-mesh, these sums have 0.86 states per eV and atom at the Fermi level.", "The resistivity times λ is 10.2 × 10⁻¹⁶ Ω m² in the ab plane and 11.9 along c, with a harmonic mean of 10.7."]}, "run_times": {"this_property": ["r²SCAN single point with band energies, 2 runs (8 atoms, 350 k-points): 13 s (bands at 70 k-points) and 24 s (bands at 165 k-points) on 4 vCPUs (AMD EPYC).", "r²SCAN single point with band energies, 9 runs (8 atoms, 350 k-points): from 8 s (bands at 392 k-points) to 16 s (bands at 858 k-points) on 16 vCPUs, summing to 1.9 min.", "BoltzTraP2, band interpolation and Boltzmann transport, 5 runs (8 atoms, 7 bands): from 10 s (70 irreducible k-points) to 59 s (2,574 irreducible k-points) on 4 vCPUs (AMD EPYC), summing to 1.8 min.", "Together these used 41 vCPU-minutes."]}}